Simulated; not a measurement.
{"property": "capture of carriers at a defect's level", "host": "β-Si₃N₄", "formula": "Si3N4", "space_group": "P6_3/m", "defect": "P on a site of Si next to a vacancy of Si", "symbol": "P_Si–v_Si", "level": "(-1/-2)", "series": ["Capture at the levels of P_Si–v_Si in β-Si₃N₄", "Capture at the (-1/-2) level of P_Si in β-Si₃N₄, alone and with a neighbouring defect", "Capture at the (-1/-2) level of v_Si in β-Si₃N₄, alone and with a neighbouring defect"], "method": "Every value is calculated by DFT, and not measured, in our plane-wave PAW DFT code. Each is under its method's name: the screened hybrid HSE06; DD-r²SCAN, which is r²SCAN with a share of 1/ε∞ = 0.248 of unscreened exact exchange; the middle-range hybrid HISS; or plain r²SCAN, whose gap is too narrow. The cell has 168 sites, on r²SCAN's lattice, with one mean-value k-point and smooth cutoffs centred on 480 eV (HSE06 and HISS) and 510 eV (DD-r²SCAN and r²SCAN). Each charge's start came from a search of many sites, shapes and spins in r²SCAN and HSE06, on an earlier build. HSE06 relaxed those starts. To find two states that a downhill path joins, one charge's structure is then given the other charge and relaxed. Each method relaxed both states at those spins, and followed each along the line through the minima, with closed shells kept unpolarised. Lower electronic states were searched for at both minima's structures, and not at the other points. The points take a looser SCF tolerance than the default, which moved a test's energy by under 0.2 meV. Where the carrier leaves its orbital on the defect, the difference of the two curves is extended as a straight line. Levels have Kumagai and Oba's correction (Phys. Rev. B 89, 195205), and count from that method's own band edges. The ions beyond the cell are added, as a second vibration that a point charge displaces, to the relaxation energies, Huang–Rhys factors, light, barriers and cross-sections. Cross-sections follow Alkauskas, Yan and Van de Walle (Phys. Rev. B 90, 075202), on each method's anharmonic curves. All take HSE06's electron–phonon coupling with the bands within 26 meV of the edge, uncorrected for the cell's charge, and a point charge's Sommerfeld factor at HSE06's harmonic mean mass. That analysis is by our own code. There is no spin–orbit coupling, dispersion term, vibrational entropy or narrowing of the gap by vibrations.", "lab_check": {"result": "This kind missed most of the marks that were set before it was compared with measurements. Only its levels passed. The figures are HSE06's, mostly for Si, Ge and GaN, and no gate oxide or silicon nitride was checked.", "levels": "Passed in HSE06 and DD-r²SCAN, and missed in the other two. 55 of 57 were found, and missed by 0.13 eV on average (10% of the gap), and by up to 0.67. DD-r²SCAN's missed by 0.13, HISS's by 0.18 and r²SCAN's by 0.28. Differences within a host missed by 0.14 eV, which is 90% of their mean size, though those over 0.2 eV had the right sign in 93% of pairs. The only three in oxides (Ga₂O₃ and ZnO) were all about 0.4 eV too shallow (34 to 71% of their depth). HSE06's gaps of GaN and AlN are 8% too narrow, and the other hybrids' 5 to 16% too wide. Oxides' gaps may be further off.", "relaxation_energies": "Missed. 20 were too large by 0.17 eV on average (53% of the measured mean), as an offset and not a factor, and the other hybrids' were larger still. In GaN about 0.07 eV of that comes from how the measured ones are defined. Changes within a host were good to 28%, and those over 0.1 eV had the right sign in 96% of pairs. Ten phonon energies were 37% too low, largely as they leave out the ions beyond the cell.", "light": "Missed. All 16 energies were too low, by 0.45 eV on average (17%; DD-r²SCAN's missed by 12% and HISS's by 11%) and by up to 1.3 in ZnO, though changes over 0.2 eV within a host all had the right sign. Ten widths in GaN were within 11% on average, but their order was unreliable.", "cross_sections": "Missed badly. 30 of 44 got a value. The 16 that release under three times their relaxation energy were off by a median factor of 10, and by up to 10⁵. The other 14 were off by a median factor of about 6,000, and by up to 10¹⁰ or more, nearly all too low, as were all 7 at attractive centres.", "barriers": "Missed. The cross-sections' own had a value for only 11, which missed by 0.02 eV on average, or as much as their size. Of the 16 classical barriers on the curves, 8 were under 0.1 eV, and the rest were 0.12 to 2.3 eV. So a high barrier or a small cross-section here doesn't show that the real capture is slow."}, "known_error": "A random sample, of 69 levels of 25 defects, was repeated in HSE06 in a cell about twice as large, at one k-point. In gaps over 2 eV the levels moved by 0.3% of the gap on average, the relaxation energies by 1.5% of their mean and the barriers by 5% of theirs. In narrower gaps those were 1.3%, 7% and 27%, the last mostly in a few cases. Cross-sections typically moved under twofold, but at worst by over 10⁵ (in Ge). By the later, fuller set of those repeats, about one in nine distances between the minima, and one in seven Huang–Rhys factors, moved by 10% or more. Searching 26 crossings in all coordinates changed their barriers by about 20% of their mean, and lowered 5 by over 0.1 eV. In a small cell, VASP's HSE06 repeated 172 sums of the two relaxation energies to 0.3% of their mean in the wider gaps, and to 0.5% in the narrower. In one more it ended in another electronic state, and was 55% higher. A barrier that rests on an extended curve is rough. Searching 61 defects again, with three times the random moves, found a lower state at 7 of their 183 stable charges (4%).", "definitions": "Q is the mass-weighted distance along the straight line from the higher charge's minimum (x = 0) to the lower's (x = 1). A charge's relaxation energy is its energy at the other's structure above its own minimum. Its phonon energy is from the cell's curvature along Q about that minimum, and its Huang–Rhys factor counts the phonons in its relaxation. A barrier on the curves is the least classical energy at which the two states meet, with the carrier at its band's edge. Tunnelling or a crossing off the line can make a real activation energy far lower, and a repulsive centre's field adds to it. Marcus's is (released − λ)²/4λ, for the mean relaxation energy λ, where the two are within twofold. A capture is inverted if it releases more than the final charge's relaxation energy. Light's energies are vertical ones, between the level and that band's edge. They're given where they lie in the gap and both charges keep the carrier on the defect, and don't show that it glows. A width is at half height, for a Gaussian. It takes one vibration along the line for all those in the cell, and so is narrower than they would give wherever soft and stiff ones both take part. A cross-section is for direct capture by many phonons alone, into one final structure, and is the coefficient over √(3kT/m), with the density-of-states mass. It leaves out capture through excited or hydrogen-like states, other vibrations, Auger capture and light, so a real one can be far larger. The carrier is taken to be in its band, though many oxides trap holes by themselves. A host's atom between the sites, with an empty site beside it, has sometimes just swung aside by about 1 Å, with its bonds whole. A small v is a vacancy.", "notes_with_values_in_HSE06_unless_they_name_another_method": ["Some of these results are doubtful; see the notes after them."], "band_gap_eV": {"HSE06": 5.77, "DD-r²SCAN": 6.95, "HISS": 6.62, "r²SCAN": 4.99}, "level_above_valence_band_eV": {"HSE06": 2.75, "DD-r²SCAN": 2.96, "HISS": 3.12, "r²SCAN": 1.82}, "distance_between_the_minima_u½Å": {"HSE06": 3.96, "DD-r²SCAN": 4.09, "HISS": 4.15, "r²SCAN": 4.0}, "longest_move_of_an_atom_Å": {"HSE06": 0.88, "DD-r²SCAN": 0.9, "HISS": 0.92, "r²SCAN": 0.89}, "part_of_each_relaxation_energy_from_ions_beyond_the_cell_eV": 0.21, "states": [{"charge": -1, "net_spin_μB": 0, "structure_in_HSE06": "One N lies between the sites, with 1 N at 1.50 Å and 2 Si at 1.73 to 1.77 Å. One P lies on a 4-fold site of Si, with 4 N at 1.54 to 1.70 Å. A 4-fold site of Si is empty, 2.75 Å from the N and 3.02 Å from the P. A 3-fold site of N is empty, 1.05 Å from the N and 4.26 Å from the P. The two empty sites are 1.73 Å apart. Those two atoms are 5.23 Å apart. Of the host's other atoms, these have drawn together: Si–N from 3.11 to 1.78 Å. Of the host's other atoms, these have drawn apart: Si–N from 1.73 to 2.60 Å.", "relaxation_energy_eV": {"HSE06": 2.49, "DD-r²SCAN": 2.56, "HISS": 2.95, "r²SCAN": 1.67}, "phonon_energy_meV": {"HSE06": 94, "DD-r²SCAN": 92, "HISS": 98, "r²SCAN": 86}, "Huang_Rhys_factor": {"HSE06": 26.0, "DD-r²SCAN": 27.0, "HISS": 30.0, "r²SCAN": 18.0}}, {"charge": -2, "net_spin_μB": 1, "structure_in_HSE06": "One Si lies between the sites, with 4 N at 1.65 to 1.79 Å. One P lies on a 4-fold site of Si, with 4 N at 1.54 to 1.70 Å. A 4-fold site of Si is empty, 1.05 Å from the Si and 5.75 Å from the P. A 4-fold site of Si is empty, 2.21 Å from the Si and 3.03 Å from the P. The two empty sites are 3.00 Å apart. Those two atoms are 5.07 Å apart.", "relaxation_energy_eV": {"HSE06": 3.02, "DD-r²SCAN": 3.39, "HISS": 3.44, "r²SCAN": 3.09}, "phonon_energy_meV": {"HSE06": 33, "DD-r²SCAN": 35, "HISS": 36, "r²SCAN": 33}, "Huang_Rhys_factor": {"HSE06": 87.0, "DD-r²SCAN": 92.0, "HISS": 91.0, "r²SCAN": 90.0}}], "electron_capture": {"reaction": "P_Si–v_Si(-1) + e⁻ → P_Si–v_Si(-2)", "centre": "repulsive", "energy_released_eV": {"HSE06": 3.01, "DD-r²SCAN": 3.99, "HISS": 3.51, "r²SCAN": 3.17}, "barrier_on_the_curves_eV": {"HSE06": 0.0, "HISS": 0.0, "r²SCAN": 0.0}, "Marcus's_barrier_eV": {"HSE06": 0.01, "DD-r²SCAN": 0.09, "HISS": 0.01, "r²SCAN": 0.07}, "emitted_light_eV": {"DD-r²SCAN": 0.6, "HISS": 0.06, "r²SCAN": 0.08}, "absorbed_light_that_frees_the_carrier_eV": {"HSE06": 5.5, "DD-r²SCAN": 6.55, "HISS": 6.45, "r²SCAN": 4.84}, "no_cross_section": "No usable electron–phonon coupling was obtained."}, "hole_capture": {"reaction": "P_Si–v_Si(-2) + h⁺ → P_Si–v_Si(-1)", "centre": "attractive", "energy_released_eV": {"HSE06": 2.75, "DD-r²SCAN": 2.96, "HISS": 3.12, "r²SCAN": 1.82}, "barrier_on_the_curves_eV": {"HSE06": 0.07, "DD-r²SCAN": "not found, as the level stops moving", "HISS": 0.03, "r²SCAN": 0.03}, "Marcus's_barrier_eV": {"HSE06": 0.0, "DD-r²SCAN": 0.0, "HISS": 0.0, "r²SCAN": 0.03}, "emitted_light_eV": {"HSE06": 0.27, "DD-r²SCAN": 0.4, "HISS": 0.17, "r²SCAN": 0.15}, "absorbed_light_that_frees_the_carrier_eV": {"DD-r²SCAN": 6.35, "HISS": 6.56, "r²SCAN": 4.9}, "doubts_on_the_cross_section": "A value over 4.2e-14 cm² passes what s-wave scattering allows at 300 K, so it only shows that the capture is very fast.", "direct_multiphonon_cross_section_at_300_K_cm²": {"HSE06": 1.2e-13, "HISS": 3.1e-13, "r²SCAN": 6.2e-13}, "its_range_among_the_hybrids_in_decades": 0.4, "in_HSE06": {"coupling_eV_per_u½Å": 0.019, "coupling_taken_at": "P_Si–v_Si(-1)", "Sommerfeld_factor_at_300_K": 41.0, "coefficient_at_300_K_cm³_per_s": 1.4e-06, "cross_section_cm²": {"150 K": 2.6e-13, "450 K": 7.8e-14}, "its_activation_energy_near_300_K_eV": -0.03}}, "agreement_between_methods": {"the_level_lies": {"in the gap's lower half": "HSE06, DD-r²SCAN, HISS and r²SCAN"}, "the_lower_barrier_on_the_curves_is": {"the electron's": "HSE06", "neither, within 0.05 eV or both too high": "HISS and r²SCAN"}, "the_electron's_capture_is": {"not inverted": "HSE06", "inverted": "DD-r²SCAN, HISS and r²SCAN"}, "the_hole's_capture_is": {"inverted": "HSE06, DD-r²SCAN, HISS and r²SCAN"}, "range_of_λ_among_the_hybrids_as_percent_of_its_mean": 15}, "atoms_in_HSE06": {"orbital_that_takes_the_carrier": "By Löwdin's projections at x = 0.5 and one k-point, which can make like atoms differ, it has 46% on N1 (mostly p) and 33% on N2 (mostly p), and 2% on the half of the atoms that is furthest from the defect.", "bonds_and_near_distances_that_change_most_Å_from_-1_to_-2": ["N1–N2 1.496 → 2.623", "N1–N3 3.924 → 3.147", "N1–N8 3.795 → 3.019", "N1–N7 3.224 → 2.834", "N2–Si4 1.777 → 1.662", "Si3–N2 1.774 → 1.659", "Si2–N1 1.768 → 1.664", "Si1–N1 1.726 → 1.648", "Si5–N10 1.758 → 1.723"], "columns": "atom | place at x = 0, in Å from the defect's middle | move to x = 1, in Å | moments at x = 0 and 1, in μB | Bader charges likewise", "nearest_atoms": ["N1 | 1.21 -1.81 -0.37 | -0.46 0.75 0.00 | 0.00 0.64 | -1.55 -1.77", "P1 | -1.00 2.70 1.11 | 0.01 0.00 0.01 | 0.00 0.00 | 3.59 3.59", "N2 | 2.00 -3.07 -0.38 | -0.01 -0.29 0.00 | 0.00 0.14 | -1.61 -2.20", "N3 | -0.78 1.18 1.23 | 0.01 0.00 0.01 | 0.00 0.01 | -2.25 -2.24", "Si1 | -0.46 -2.24 -0.38 | -0.04 0.12 0.00 | 0.00 0.04 | 3.16 3.19", "N4 | -1.80 3.19 -0.28 | 0.01 0.00 0.00 | 0.00 0.00 | -2.31 -2.31", "N5 | 0.53 3.42 1.08 | 0.00 0.01 0.01 | 0.00 0.00 | -2.32 -2.32", "N6 | -1.81 3.26 2.50 | 0.00 0.00 0.01 | 0.00 0.00 | -2.32 -2.32", "Si2 | 2.28 -0.40 -0.37 | -0.05 0.11 0.00 | 0.00 0.04 | 3.17 3.20", "N7 | -1.98 -1.30 -0.36 | -0.10 0.03 0.00 | 0.00 0.01 | -2.35 -2.37", "N8 | -0.75 1.06 -1.90 | 0.01 0.01 -0.02 | 0.00 0.03 | -2.31 -2.29", "N9 | 1.95 1.32 -0.36 | 0.08 0.11 0.00 | 0.00 0.01 | -2.36 -2.38", "Si3 | 2.77 -3.73 1.08 | -0.01 -0.08 -0.06 | 0.00 0.01 | 3.17 3.18", "Si4 | 2.78 -3.73 -1.83 | -0.01 -0.08 0.06 | 0.00 0.01 | 3.17 3.18", "N10 | 2.93 -5.49 -1.79 | 0.07 -0.07 -0.03 | 0.00 0.01 | -2.38 -2.40", "Si5 | 3.00 -6.48 -3.25 | 0.02 -0.03 -0.01 | 0.00 0.00 | 3.18 3.19"]}, "curves_in_HSE06": {"columns": "x | Q in u½Å | the cell's energy in eV above its own minimum, of P_Si–v_Si(-1) | of P_Si–v_Si(-2). Brackets mark a point that the curve leaves out, as one charge's electrons are changing their state there or before it, and a dash one that wasn't obtained.", "points": ["-0.31 | -1.22 | 2.667 | –", "-0.25 | -0.97 | 1.454 | (4.685)", "-0.18 | -0.70 | 0.635 | 3.879", "-0.12 | -0.48 | 0.264 | 3.457", "0.00 | 0.00 | 0.000 | 2.813", "0.12 | 0.50 | 0.170 | 2.167", "0.25 | 0.99 | 0.538 | 1.498", "0.38 | 1.49 | 0.966 | 0.944", "0.50 | 1.98 | 1.378 | 0.548", "0.62 | 2.48 | 1.726 | 0.285", "0.75 | 2.97 | 1.984 | 0.121", "0.88 | 3.47 | 2.162 | 0.030", "1.00 | 3.96 | 2.279 | 0.000", "1.27 | 5.04 | 2.501 | 0.159", "1.52 | 6.01 | 2.861 | 0.631", "1.75 | 6.94 | (3.439) | 1.411", "2.00 | 7.91 | – | 2.615"]}, "host_crystal": {"primitive_cell_Å": ["0.0000 0.0000 -2.9061", "3.8027 -6.5865 0.0000", "-7.6055 0.0000 0.0000"], "supercell_matrix": [[0, 2, 1], [0, 1, -1], [-4, -1, 0]], "nearest_image_Å": 13.2, "means_over_directions_in_r²SCAN": {"optical_permittivity": 4.02, "static_permittivity": 7.75, "mean_longitudinal_optical_phonon_meV": 130}, "masses_of_one_band_and_valley_in_HSE06": {"electron": {"density_of_states": 0.71, "harmonic_mean": 0.47}, "hole": {"density_of_states": 1.0, "harmonic_mean": 0.96}}}, "notes_on_the_results": {"notes_with_values_in_HSE06_unless_they_name_another_method": ["At the other charge's structure P_Si–v_Si(-1) has a lower electronic state than the one whose values are given: by 0.56 eV in HSE06 (net spin 2 μB), 0.89 eV in DD-r²SCAN (net spin 2 μB), 0.99 eV in HISS (net spin 0 μB) and 0.46 eV in r²SCAN (net spin 2 μB).", "In HSE06, DD-r²SCAN, HISS and r²SCAN an atom moves by over 0.6 Å, so one straight vibration describes the change only roughly.", "In DD-r²SCAN the level stops moving along the line before it reaches the valence band. An excited state, which an extended curve may follow, or other motions could still take it there, so this doesn't show that holes are captured slowly.", "In DD-r²SCAN and HISS the carrier moves to other atoms on the way to the conduction band, and the curves follow it. Its first orbital might give a lower barrier."]}, "run_times": ["HSE06 relaxation and search for lower electronic states in our DFT code, 3 runs (167 atoms): 20 to 30 s each on one H100.", "HSE06 in our DFT code: both charges' relaxations, the points of both curves, and the searches for lower electronic states (167 atoms): 217 s on one H100.", "HSE06 relaxation of the perfect supercell, and band edges in the primitive cell, in our DFT code (168 atoms): 27 s on one H200.", "HSE06 electron–phonon couplings with the band edges in our DFT code (167 atoms): 44 s on one H100.", "DD-r²SCAN in our DFT code: both charges' relaxations, the points of both curves, and the searches for lower electronic states (167 atoms): 241 s on one H100.", "DD-r²SCAN relaxation of the perfect supercell, and band edges in the primitive cell, in our DFT code (168 atoms): 17 s on one H200.", "HISS in our DFT code: both charges' relaxations, the points of both curves, and the searches for lower electronic states (167 atoms): 264 s on one H100.", "HISS relaxation of the perfect supercell, and band edges in the primitive cell, in our DFT code (168 atoms): 37 s on one H200.", "r²SCAN in our DFT code: both charges' relaxations, the points of both curves, and the searches for lower electronic states (167 atoms): 609 s on 32 vCPUs (AMD EPYC 9755).", "r²SCAN relaxation of the perfect supercell, and band edges in the primitive cell, in our DFT code (168 atoms): 12 s on 32 vCPUs (AMD EPYC)."]}